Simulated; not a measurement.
{"formula": "Y3SbAs2", "space_group": "P-3m1", "property": "Mössbauer parameters", "of": {"nucleus": "121Sb"}, "method": {"name": "r²SCAN+rVV10", "program": "dft", "known_error": "In our tests its isomer shifts missed 16 measured ones by 0.5 mm/s on average, and its quadrupole couplings missed 83 measured ones of various elements, three of them Sb's, by 10% in the median."}, "notes": ["The parameters are for atoms at rest. Velocities are for the γ ray of 37.13 keV. The coupling is eQVzz, for the ground level's tabulated quadrupole moment Q of −543 mb (Stone, IAEA, INDC(NDS)-0833, 2021).", "The isomer shift is against InSb, from the density at the nucleus by a straight line that is fitted to the measured shifts of 16 sites. In our tests that line put InSb itself at +0.47 mm/s, and not at zero. How well it ranks similar crystals hasn't been tested.", "Spin–orbit coupling is left out, which can move the gradients at and beside Sb. In our tests it moved some heavy elements' by next to nothing, and Bi's in Bi₂Se₃ by over half."], "caution": "Some of these results are doubtful; see the notes after them.", "structure": {"cell": {"a": 4.176, "c": 10.346}, "sites": [["Y", "1a", 0, 0, 0], ["Y", "2d", "1/3", "2/3", 0.3179], ["Sb", "1b", 0, 0, 0.5], ["As", "2d", "1/3", "2/3", 0.8397]], "relaxed_in": "r²SCAN+rVV10", "starting_structure": "a calculated one from the Open Quantum Materials Database"}, "values": {"sites": {"Sb": {"isomer_shift_mm_per_s": 1.4, "quadrupole_coupling_mm_per_s": 0.17, "Vzz_1e21_V_per_m2": -0.39, "asymmetry": 0, "Vzz_axis": "along c"}}}, "ground_state": {"method": "r²SCAN+rVV10", "program": "dft", "energy_above_hull_meV_per_atom": 18, "magnetic_order": "none"}, "notes_on_the_results": {"notes": ["At Sb, a coarser mesh of k-points changes the quadrupole coupling by 0.01 mm/s.", "By Löwdin's projections, Sb's valence shell holds 1.52 s and 3.97 p electrons, of which the p orbital along the axis of Vzz holds 1.34 electrons, and the two across it 1.32 each on average. These counts move charge from anions to cations, so they compare only between sites with like neighbours, and to about 0.03 electron. In our tests an imbalance of under 0.2 electron followed the gradient poorly. In a few test crystals an s electron was worth about −19 mm/s of shift, and a p electron +1."]}, "run_times": {"this_property": ["r²SCAN+rVV10 single point with electric field gradients, 2 runs (6 atoms): 8 s (1,125 k-points) and 13 s (3,087 k-points) on 16 vCPUs (AMD EPYC).", "r²SCAN+rVV10 single point (6 atoms, 576 k-points): 17 s on 4 vCPUs (AMD EPYC).", "Together these used 6.7 vCPU-minutes."]}}